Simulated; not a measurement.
{"step": "ScCp2* + H* → Sc(Cp)* + CpH*", "abbreviations": {"CpH": "cyclopentadiene, C5H6", "Cp": "cyclopentadienyl, C5H5"}, "face": "ScSi(010)", "about": "Part of a network of reactions for the thermal atomic layer deposition of ScSi on itself. The slab was cut from the crystal at rev-vdW-DF2's lattice (a = 3.975, b = 9.870, c = 3.658 Å), and is 7.6 Å thick, with its lowest 50% of atoms held and Sc and Si outermost. In rev-vdW-DF2 it had the lowest surface energy of 26 endings of 9 low-index faces that aren't polar, each in its smallest cell, at chemical potentials midway between those of the film's equilibria with its two neighbouring solids. In rev-vdW-DF2's tests of this slab with Cl, CO and an adatom, a finer k-mesh than the energies' moved an energy of adsorption by up to 0.01 eV (0.6%), a wider cell (where the site was the same) by 0.007 eV (0.3%), and more held layers by 0.02 eV (1.1%), where the percentages are of those energies' mean size. Its low work function can bring the program's warning of density in the vacuum, but 7.5 Å more vacuum moved the energies of HN(CH₃)₂, CH₃ and Br by at most 0.001 eV (0.1% of their binding).", "method": "Plane-wave PAW DFT in our DFT code. rev-vdW-DF2 made the structures and vibrations, from starts that learned potentials proposed, and r²SCAN+rVV10, optB88-vdW and RPBE are single points on those structures. optB88-vdW is close kin to rev-vdW-DF2, so their agreement shows little, and RPBE has no dispersion, so it binds large fragments too weakly. A star marks what is adsorbed. Each fragment is alone in its cell on a clean face, where a film that grows is crowded and rough. Energies are electronic, with no zero-point energy unless they say so. The slab is Sc44Si44, with its lowest 44 atoms held, in a cell of 1.60 nm² by 27.5 Å, with a dipole correction. Its k-mesh is 2×2 shifted for structures and 2×2 shifted for energies, which are extrapolated from a Gaussian smearing of 0.2 eV. Each energy had a search for lower electronic states. rev-vdW-DF2's also tested for a magnet, and the other methods have spin only where it found one. Wavenumbers are with the slab held still, so by the reduced mass the stretch of a bond to one of its atoms is too low, by up to about half where that atom is much the lighter. Reactants and products are each at their lowest found, and apart, from runs that aren't among those timed here. Atoms count as bonded within 1.22 times the sum of their covalent radii plus 0.1 Å, and hollows of different stacking aren't told apart.", "search": "The learned potential PET-MAD began 64 scans, and refined the lowest, which it also tried at 24 other places. Another learned potential climbed from 32 copies of the lowest tops. DFT tried 2 of the lowest paths, and a lower one may exist. Moves between sites and conformers are taken to be faster than the step. One calculator jumped between all these structures, which is the likely cause of any warning on its trajectory's energy.", "known_errors": ["Against 15 barriers of small molecules on Ru, Rh, Ir and NiAl, derived from measurements (three are those of functionals that match molecular beams, one of them RPBE), the mean absolute error was 0.41 eV (46% of the mean size) in rev-vdW-DF2, 0.50 (55%) in r²SCAN+rVV10, 0.35 (39%) in optB88-vdW and 0.16 (18%) in RPBE. On average rev-vdW-DF2 put the 7 from the gas 0.56 eV (77%) too low, the 5 splittings on the surface 0.29 eV (31%) too low and the 3 recombinations 0.28 eV (22%) too high. In rev-vdW-DF2, 29 differences between them of over 0.2 eV (0.87 on average) were 58% off, and 86% had the right sign. So rev-vdW-DF2 missed our pass mark (0.2 eV and 25%, with differences under 50% off and 85% right in sign). RPBE met it. Trends between faces are barely tested. No measured case had a halogen, a precursor or a large ligand, or was on Mo or a silicide.", "In all 26 whole reactions that were checked against tabulated enthalpies (of metal halides, carbonyls and RuO₄), all four methods put the way from the gaseous precursor to the film too far uphill, by a mean 1.6 to 1.9 eV a molecule (47% to 57% of the mean size). Their spread doesn't show this error, and how it's shared among the steps is unknown.", "A random 162 steps were searched again on PET-MAD alone, about three times as hard and from another seed. In rev-vdW-DF2 its top was over 0.1 eV lower (about 14% of a typical barrier) in 24, and that much higher in 11. Only 10 of the lower ones were converged saddles that lead to the products, and those were at most 0.5 eV lower.", "As a test of the program alone, VASP made r²SCAN+rVV10 single points on the same structures for 1099 steps of smaller fragments without spin. Its barriers differed from our DFT code's by a mean 0.004 eV (0.6% of their mean size), and by at most 0.03."], "outcome": "On the lowest proposed path DFT couldn't converge this step's saddle, so the barrier is only an estimate, which may be too high or too low. The top is no stationary point: DFT relaxed it with its reacting coordinates held where PET-MAD's path was highest, and with springs on any other bond within the adsorbate that was about to part. ", "reaction_energy_eV": {"rev-vdW-DF2": 1.84, "r²SCAN+rVV10": 1.87, "optB88-vdW": 1.85, "RPBE": 1.77, "range": "0.10 eV, 5% of their mean size (0.03 eV without RPBE)", "signs": "agree"}, "in_rev-vdW-DF2": {"apart": {"ScCp2*": "Sc to 4 Sc and 1 Si; C to 1 Sc (×4); H to 1 Sc (×4)", "H*": "H to 2 Sc", "Sc(Cp)*": "Sc to 4 Sc and 1 Si; C to 1 Sc (×2); H to 1 Sc (×2)", "CpH*": "C to 1 Sc (×3); C to 2 Sc"}, "at_the_top": {"bonds_to_the_slab_Å": {"Sc1–Si(s)": [2.65], "Sc1–Sc(s)": [3.12, 3.26, 3.63], "C4–Sc(s)": [2.68], "C6–Sc(s)": [2.74], "H7–Sc(s)": [2.25], "C12–Sc(s)": [2.43], "C14–Sc(s)": [2.69], "C16–Sc(s)": [2.5], "C18–Sc(s)": [2.57], "C20–Sc(s)": [2.53]}, "own_bonds_Å": {"Sc1–C2": 2.45, "Sc1–C4": 2.34, "C2–C4": 1.44, "Sc1–C6": 2.4, "C4–C6": 1.46, "Sc1–C8": 2.48, "C6–C8": 1.43, "Sc1–C10": 2.5, "C2–C10": 1.41, "C8–C10": 1.42, "C12–C14": 1.52, "C14–C16": 1.52, "C16–C18": 1.41, "C12–C20": 1.43, "C18–C20": 1.42}, "bader_charge_e": -0.7, "bader_charges_e": {"Sc1": 1.04, "C2": -0.17, "C4": -0.33, "C6": -0.29, "C8": -0.16, "C10": -0.14, "C12": -0.26, "C14": -0.01, "C16": -0.22, "C18": -0.12, "C20": -0.14}, "work_function_eV": {"clean": 2.94, "with_it": 3.07}, "d_band_centre_of_the_bonded_atoms_when_clean_eV": 1.38, "moment_of_the_cell_μB": 1.19, "largest_move_of_a_slab_atom_Å": 0.29, "wavenumbers_cm-1": "42 58 69 79 86 96 107 116 164 169 193 235 247 265 302 307 539 574 583 644 657 714 749 751 756 762 793 812 818 841 855 870 894 902 923 932 978 1007 1020 1034 1044 1051 1060 1083 1162 1195 1230 1269 1306 1341 1359 1380 1387 1396 1405 2763 2795 2837 2844 3032 3109 3112 3122 3129 3132 3149"}}, "notes": ["Whatever has over nine atoms other than H is in a wider cell than the rest. Each energy is taken against its own cell's clean slab."], "run_times": ["a search for a fragment's poses with the learned potential PET-MAD (109 atoms): 1,163 s on 16 vCPUs (AMD EPYC).", "a search for a step's saddles with the learned potential PET-MAD (110 atoms): 6,744 s on 16 vCPUs (Intel Xeon).", "rev-vdW-DF2 search for a saddle and its ends in our DFT code, with the learned potential PET-MAD choosing the steps (110 atoms): 17,039 s on 16 vCPUs (AMD EPYC).", "rev-vdW-DF2 relaxation of a slab in our DFT code (88 atoms): 95 s on 16 vCPUs (Intel Xeon).", "rev-vdW-DF2 single point on a slab in our DFT code, with a search for lower electronic states, 3 runs (88 to 110 atoms): 34 to 513 s each on 16 vCPUs (AMD EPYC).", "r²SCAN+rVV10 single point on a slab in our DFT code, with a search for lower electronic states, 2 runs (88 to 110 atoms): 173 to 1,475 s each on 16 vCPUs (Intel Xeon).", "optB88-vdW single point on a slab in our DFT code, with a search for lower electronic states, 2 runs (88 to 110 atoms): 49 to 1,044 s each on 16 vCPUs (AMD EPYC, Intel Xeon).", "RPBE single point on a slab in our DFT code, with a search for lower electronic states, 2 runs (88 to 110 atoms): 48 to 643 s each on 16 vCPUs (Intel Xeon).", "searches for saddles and their ends with a learned potential, and not DFT (110 atoms): 44 s on one shared H100.", "rev-vdW-DF2 force constants of an adsorbate by finite differences in our DFT code, 4 runs (110 atoms): 2,726 to 5,042 s each on 16 vCPUs (Intel Xeon)."]}